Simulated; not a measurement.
{"formula": "Ca4Cu5O10", "space_group": "Cmme", "property": "orbital make-up of the electronic states", "method": {"name": "r²SCAN, with Löwdin's projections of the states", "program": "our DFT code", "known_error": "In our tests on 61 crystals, our DFT code and VASP agreed within 0.05 eV on a centre and 1 point on a share nine times in ten, but another choice of orbitals often changes a share by 10 to 60% of itself, and typically moves a centre by 0.1 eV, or by 0.3 for an early metal's d and 0.7 for a metal's p."}, "notes": ["Our DFT code projects the states on free atoms' orbitals, made orthogonal by Löwdin's method, and our own script averages over energy, so counts and shares are approximate.", "A shell's centre is the mean energy of the middle 80% of its filled states, over all its element's atoms, and its marks are the means around their 10% and 90% points. Its count includes its share of the bonds, so a formally empty shell has one too.", "What a shell has below the lowest energy that is counted, as in the 2s bands of N, O and F, is left out, so its count can be short.", "Energies are from the valence-band top, and states are counted down to −12 eV. A shell may have gaps between its marks, so its centre is a mean and needn't be a level. Weight in a distant band can pull a mark far out, and the centre too.", "The shares of the highest filled and the lowest empty state are means over any states that are degenerate with them. Those within 0.3 eV can differ, since a flatter band nearby can outweigh that state.", "The rest of the states lies in shells that aren't named, such as most elements' outer s, or in no orbital, as between the atoms. Most metals' empty p shells aren't projected on, so their neighbours' counts and shares take in part of that weight.", "The empty d shell of Ca is projected on for the shares, and not for the counts.", "The d shell of Ca is wide enough to take in part of the neighbours' states, so its weight in the filled states can be too high.", "The remaining notes are on the crystal's structure and ground state.", "r²SCAN can choose the wrong magnetic order, or give one to a crystal that really has none."], "caution": "The crystal's structure or ground state is in some doubt; see the notes after the results.", "values": {"filled_shells": {"Cu 3d": {"electrons_per_atom": 9.1, "centre_eV": -3.19, "lower_mark_eV": -5.7, "upper_mark_eV": -1.4}, "O 2p": {"electrons_per_atom": 5.2, "centre_eV": -3.47, "lower_mark_eV": -5.8, "upper_mark_eV": -1.3}}, "shares_within_0.3_eV_of_the_valence_band_top_percent": {"O 2p": 57, "Cu 3d": 36, "Ca 3d": 3, "the rest": 5}, "shares_within_0.3_eV_of_the_conduction_band_bottom_percent": {"O 2p": 51, "Cu 3d": 39, "Ca 3d": 4, "the rest": 6}, "shares_of_the_highest_filled_state_percent": {"O 2p": 61, "Cu 3d": 34, "Ca 3d": 2, "the rest": 4}, "shares_of_the_lowest_empty_state_percent": {"O 2p": 50, "Cu 3d": 39, "Ca 3d": 4, "the rest": 8}}, "structure": {"cell": {"a": 10.612, "b": 13.743, "c": 6.362}, "sites": [["Ca", "4a", 0.25, 0, 0], ["Ca", "4e", 0.25, 0.25, 0], ["Ca", "8k", 0.25, 0.127, 0.5], ["Cu", "4g", 0, 0.25, 0.2065], ["Cu", "8m", 0, 0.0506, 0.2368], ["Cu", "8m", 0, 0.1517, 0.7157], ["O", "8n", 0.1295, 0.25, 0.6849], ["O", "16o", 0.1174, 0.0446, 0.7289], ["O", "16o", 0.1222, 0.1437, 0.1957]], "relaxed_in": "r²SCAN", "starting_structure": "a calculated one from the Materials Project"}, "ground_state": {"method": "r²SCAN", "program": "our DFT code", "energy_above_hull_meV_per_atom": 5, "magnetic_order": "antiferromagnetic", "kind_of_order_is_decided_in_this_method": false}, "notes_on_the_results": {"notes": ["The remaining notes are on the crystal's structure and ground state.", "The crystal's relaxation began in space group Cmce with 38 atoms in the primitive cell, and didn't keep that symmetry.", "Against the structure on which the magnetic orders were first compared, the lowest one's relaxation shifts atoms by up to 0.17 Å.", "Without a U, the gap in r²SCAN of a compound with moments on an open d shell can be several times too narrow."]}, "run_times": {"this_property": ["Our DFT code, r²SCAN single point with density of states, 2 runs (76 atoms, 48 k-points, 245-point k-mesh for the density of states, spin-polarised): 6.6 to 9.4 min each on 16 vCPUs (AMD EPYC).", "Of these, the runs added for the analysis of the shells (methods run: r²SCAN) used 1.8 vCPU-hours.", "Of these, the runs added for the analysis of the band edges (methods run: r²SCAN) used 2.5 vCPU-hours.", "A calculation may also rest on runs that weren't added for it."]}}